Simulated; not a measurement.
{"formula": "Na4Y3ScO8", "space_group": "R-3m", "property": "orbital make-up of the electronic states", "method": {"name": "r²SCAN, with Löwdin's projections of the states", "program": "our DFT code", "known_error": "In our tests on 61 crystals, our DFT code and VASP agreed within 0.05 eV on a centre and 1 point on a share nine times in ten, but another choice of orbitals often changes a share by 10 to 60% of itself, and typically moves a centre by 0.1 eV, or by 0.3 for an early metal's d and 0.7 for a metal's p."}, "notes": ["Our DFT code projects the states on free atoms' orbitals, made orthogonal by Löwdin's method, and our own script averages over energy, so counts and shares are approximate.", "A shell's centre is the mean energy of the middle 80% of its filled states, over all its element's atoms, and its marks are the means around their 10% and 90% points. Its count includes its share of the bonds, so a formally empty shell has one too.", "What a shell has below the lowest energy that is counted, as in the 2s bands of N, O and F, is left out, so its count can be short.", "Energies are from the valence-band top, and states are counted down to −12 eV. A shell may have gaps between its marks, so its centre is a mean and needn't be a level. Weight in a distant band can pull a mark far out, and the centre too.", "The shares of the highest filled and the lowest empty state are means over any states that are degenerate with them. Those within 0.3 eV can differ, since a flatter band nearby can outweigh that state.", "The rest of the states lies in shells that aren't named, such as most elements' outer s, or in no orbital, as between the atoms. Most metals' empty p shells aren't projected on, so their neighbours' counts and shares take in part of that weight.", "The d shells of Y and Sc are wide enough to take in part of the neighbours' states, so their weight in the filled states can be too high.", "The remaining notes are on the crystal's structure and ground state.", "The gap in r²SCAN is typically 20 to 30% too narrow, by our tests."], "values": {"filled_shells": {"Y 4d": {"electrons_per_atom": 1.3, "centre_eV": -1.78, "lower_mark_eV": -2.6, "upper_mark_eV": -0.8}, "Sc 3d": {"electrons_per_atom": 1.2, "centre_eV": -1.66, "lower_mark_eV": -2.4, "upper_mark_eV": -0.8}, "O 2p": {"electrons_per_atom": 5.1, "centre_eV": -1.19, "lower_mark_eV": -2.3, "upper_mark_eV": -0.2}}, "shares_within_0.3_eV_of_the_valence_band_top_percent": {"O 2p": 96, "Y 4d": 1, "the rest": 3}, "shares_within_0.3_eV_of_the_conduction_band_bottom_percent": {"Sc 3d": 42, "Y 4d": 40, "O 2p": 12, "the rest": 7}, "shares_of_the_highest_filled_state_percent": {"O 2p": 98, "the rest": 2}, "shares_of_the_lowest_empty_state_percent": {"Y 4d": 41, "Sc 3d": 40, "O 2p": 11, "the rest": 8}}, "structure": {"cell": {"a": 6.687, "c": 16.42}, "sites": [["Na", "3a", 0, 0, 0], ["Na", "9e", 0.5, 0, 0], ["Y", "9d", 0.5, 0, 0.5], ["Sc", "3b", 0, 0, 0.5], ["O", "6c", 0, 0, 0.2381], ["O", "18h", 0.1602, 0.8398, 0.5698]], "relaxed_in": "r²SCAN", "starting_structure": "a calculated one from the Alexandria database"}, "ground_state": {"method": "r²SCAN", "program": "our DFT code", "energy_above_hull_meV_per_atom": 26, "magnetic_order": "none"}, "run_times": {"this_property": ["Our DFT code, r²SCAN single point with density of states (16 atoms, 5×5×5 k-mesh, 10×10×10 k-mesh for the density of states): 14 s on 16 vCPUs (Intel Xeon)."]}}